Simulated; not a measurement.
{"series": "Core levels after adsorption of HfF4 on amorphous SiO₂", "what_changes": "how the surface is ended", "about": "These values are gathered from the members' own records, and the series may have further members that aren't given here. A pair of members is compared in the methods that have both. The methods disagree on it if two put it in opposite orders, each by more than any stated margin, and it's otherwise too close to tell if one is within that margin. Signs are counted likewise. A percentage is null where the mean size is within the margin. Agreement between methods doesn't show that they're right.", "quantities": [{"quantity": "Hf 4f7/2 binding energy from the clean face's vacuum level, in eV", "methods_and_checks": ["Plane-wave PAW DFT in VASP 6.6.1, as the difference of total energies with and without a core hole, corrected on a surface for the hole's periodic images. Each functional takes the same structure, which r²SCAN+rVV10 in our DFT code relaxed, mostly from a learned potential's proposal. Each element's binding energies are tied to one measured line, so the functionals' agreement on their size shows little, and it's their changes between members that test them. The runs have a frozen core, and on our test molecules r²SCAN's 2p shifts of Al, Si, P and S were on average 6 to 7% larger than all-electron PySCF's, by up to 0.6 eV, and some metals' were off by as large a share or more. A small shift whose initial- and final-state parts nearly cancel can be off by a larger one. A member with unlike atoms of an element gives the sort that its note names. Unless the quantity names an element, that atom can be of another element from one member to the next, as the one that binds comes first. Outside metals each face has its own zero, its vacuum level, so a change of binding energy between faces includes that of their potentials, and spectra wouldn't show it as it stands. Members can differ in their site and coverage, and their own records have the known errors."], "members": [{"member": "amorphous SiO₂ with 4.1 Si–CH₃ per nm²", "note": "4f7/2 of Hf in HfF4, bonded to 4 F, and to 2 O of the surface; its sort is unchecked against measurements", "r²SCAN": 22.37, "HSE06": 22.42, "PBEsol": 21.94}, {"member": "amorphous SiO₂ with 4.1 F per nm²", "note": "4f7/2 of Hf in HfF4, bonded to 4 F, and to 2 O of the surface; its sort is unchecked against measurements", "r²SCAN": 23.92, "HSE06": 23.98, "PBEsol": 23.47}, {"member": "amorphous SiO₂ with 4.1 OH per nm²", "note": "4f7/2 of Hf in HfF4, bonded to 4 F, and to 2 O of the surface; its sort is unchecked against measurements", "r²SCAN": 23.27, "HSE06": 23.32, "PBEsol": 22.84}, {"member": "amorphous SiO₂ with 2.1 OSiMe₃ and 2.1 OH per nm²", "note": "4f7/2 of Hf in HfF4, bonded to 4 F, and to 2 O of the surface; its sort is unchecked against measurements", "r²SCAN": 22.53, "HSE06": 22.58, "PBEsol": 22.1}, {"member": "dried amorphous SiO₂, with strained, exposed Si and 1.4 free OH per nm²", "note": "4f7/2 of Hf in HfF4, bonded to 4 F, and to 3 O of the surface; its own record has a doubt; its sort is unchecked against measurements", "r²SCAN": 23.81, "HSE06": 23.87, "PBEsol": 23.34}], "agreement": {"margin": 0.1, "all methods": {"on_each_member's_sign": {"agree": 5, "disagree": 0}, "on_each_pair's_order": {"agree": 10, "disagree": 0}}, "HSE06 against r²SCAN": {"on_each_member's_sign": {"agree": 5, "disagree": 0}, "on_each_pair's_order": {"agree": 10, "disagree": 0}, "mean_difference": 0.054, "mean_absolute_difference_as_percent_of_the_mean_size": 0.2, "mean_absolute_difference_in_changes_between_members_as_percent_of_their_mean_size": 0.7}, "PBEsol against r²SCAN": {"on_each_member's_sign": {"agree": 5, "disagree": 0}, "on_each_pair's_order": {"agree": 10, "disagree": 0}, "mean_difference": -0.442, "mean_absolute_difference_as_percent_of_the_mean_size": 1.9, "mean_absolute_difference_in_changes_between_members_as_percent_of_their_mean_size": 2.3}}}, {"quantity": "shift from free HfF4's Hf bonded to 4 F, in eV", "methods_and_checks": ["Plane-wave PAW DFT in VASP 6.6.1, as the difference of total energies with and without a core hole, corrected on a surface for the hole's periodic images. Each functional takes the same structure, which r²SCAN+rVV10 in our DFT code relaxed, mostly from a learned potential's proposal. Each element's binding energies are tied to one measured line, so the functionals' agreement on their size shows little, and it's their changes between members that test them. The runs have a frozen core, and on our test molecules r²SCAN's 2p shifts of Al, Si, P and S were on average 6 to 7% larger than all-electron PySCF's, by up to 0.6 eV, and some metals' were off by as large a share or more. A small shift whose initial- and final-state parts nearly cancel can be off by a larger one. A member with unlike atoms of an element gives the sort that its note names. Unless the quantity names an element, that atom can be of another element from one member to the next, as the one that binds comes first. Outside metals each face has its own zero, its vacuum level, so a change of binding energy between faces includes that of their potentials, and spectra wouldn't show it as it stands. Members can differ in their site and coverage, and their own records have the known errors."], "members": [{"member": "amorphous SiO₂ with 4.1 Si–CH₃ per nm²", "note": "4f7/2 of Hf in HfF4, bonded to 4 F, and to 2 O of the surface; counted from free HfF4's Hf bonded to 4 F; its sort is unchecked against measurements", "r²SCAN": -2.84, "HSE06": -2.86, "PBEsol": -2.91}, {"member": "amorphous SiO₂ with 4.1 F per nm²", "note": "4f7/2 of Hf in HfF4, bonded to 4 F, and to 2 O of the surface; counted from free HfF4's Hf bonded to 4 F; its sort is unchecked against measurements", "r²SCAN": -1.29, "HSE06": -1.29, "PBEsol": -1.38}, {"member": "amorphous SiO₂ with 4.1 OH per nm²", "note": "4f7/2 of Hf in HfF4, bonded to 4 F, and to 2 O of the surface; counted from free HfF4's Hf bonded to 4 F; its sort is unchecked against measurements", "r²SCAN": -1.94, "HSE06": -1.96, "PBEsol": -2.02}, {"member": "amorphous SiO₂ with 2.1 OSiMe₃ and 2.1 OH per nm²", "note": "4f7/2 of Hf in HfF4, bonded to 4 F, and to 2 O of the surface; counted from free HfF4's Hf bonded to 4 F; its sort is unchecked against measurements", "r²SCAN": -2.68, "HSE06": -2.7, "PBEsol": -2.76}, {"member": "dried amorphous SiO₂, with strained, exposed Si and 1.4 free OH per nm²", "note": "4f7/2 of Hf in HfF4, bonded to 4 F, and to 3 O of the surface; counted from free HfF4's Hf bonded to 4 F; its own record has a doubt; its sort is unchecked against measurements", "r²SCAN": -1.4, "HSE06": -1.41, "PBEsol": -1.51}], "agreement": {"margin": 0.1, "all methods": {"on_each_member's_sign": {"agree": 5, "disagree": 0}, "on_each_pair's_order": {"agree": 10, "disagree": 0}}, "HSE06 against r²SCAN": {"on_each_member's_sign": {"agree": 5, "disagree": 0}, "on_each_pair's_order": {"agree": 10, "disagree": 0}, "mean_difference": -0.014, "mean_absolute_difference_as_percent_of_the_mean_size": 0.7, "mean_absolute_difference_in_changes_between_members_as_percent_of_their_mean_size": 1.1}, "PBEsol against r²SCAN": {"on_each_member's_sign": {"agree": 5, "disagree": 0}, "on_each_pair's_order": {"agree": 10, "disagree": 0}, "mean_difference": -0.086, "mean_absolute_difference_as_percent_of_the_mean_size": 4.2, "mean_absolute_difference_in_changes_between_members_as_percent_of_their_mean_size": 2.1}}}, {"quantity": "F 1s binding energy from the clean face's vacuum level, in eV", "methods_and_checks": ["Plane-wave PAW DFT in VASP 6.6.1, as the difference of total energies with and without a core hole, corrected on a surface for the hole's periodic images. Each functional takes the same structure, which r²SCAN+rVV10 in our DFT code relaxed, mostly from a learned potential's proposal. Each element's binding energies are tied to one measured line, so the functionals' agreement on their size shows little, and it's their changes between members that test them. The runs have a frozen core, and on our test molecules r²SCAN's 2p shifts of Al, Si, P and S were on average 6 to 7% larger than all-electron PySCF's, by up to 0.6 eV, and some metals' were off by as large a share or more. A small shift whose initial- and final-state parts nearly cancel can be off by a larger one. A member with unlike atoms of an element gives the sort that its note names. Unless the quantity names an element, that atom can be of another element from one member to the next, as the one that binds comes first. Outside metals each face has its own zero, its vacuum level, so a change of binding energy between faces includes that of their potentials, and spectra wouldn't show it as it stands. Members can differ in their site and coverage, and their own records have the known errors."], "members": [{"member": "amorphous SiO₂ with 4.1 Si–CH₃ per nm²", "note": "1s of F in HfF4, bonded to Hf; the mean of 2 at 689.29 and 2 at 689.80 in r²SCAN; its sort is unchecked against measurements", "r²SCAN": 689.55, "HSE06": 689.51, "PBEsol": 689.54}, {"member": "amorphous SiO₂ with 4.1 F per nm²", "note": "1s of F in HfF4, bonded to Hf; its sort is unchecked against measurements", "r²SCAN": 690.99, "HSE06": 690.94, "PBEsol": 690.91}, {"member": "amorphous SiO₂ with 4.1 OH per nm²", "note": "1s of F in HfF4, bonded to Hf; its sort is unchecked against measurements", "r²SCAN": 690.57, "HSE06": 690.54, "PBEsol": 690.56}, {"member": "amorphous SiO₂ with 2.1 OSiMe₃ and 2.1 OH per nm²", "note": "1s of F in HfF4, bonded to Hf; its sort is unchecked against measurements", "r²SCAN": 689.59, "HSE06": 689.54, "PBEsol": 689.56}, {"member": "dried amorphous SiO₂, with strained, exposed Si and 1.4 free OH per nm²", "note": "1s of F in HfF4, bonded to Hf, and to Si of the surface; its own record has a doubt; its sort is unchecked against measurements", "r²SCAN": 692.78, "HSE06": 692.75, "PBEsol": 692.69}], "agreement": {"margin": 0.1, "all methods": {"on_each_member's_sign": {"agree": 5, "disagree": 0}, "on_each_pair's_order": {"agree": 9, "disagree": 0, "too_close_to_tell": 1}}, "HSE06 against r²SCAN": {"on_each_member's_sign": {"agree": 5, "disagree": 0}, "on_each_pair's_order": {"agree": 9, "disagree": 0, "too_close_to_tell": 1}, "mean_difference": -0.04, "mean_absolute_difference_as_percent_of_the_mean_size": 0.0, "mean_absolute_difference_in_changes_between_members_as_percent_of_their_mean_size": 0.8}, "PBEsol against r²SCAN": {"on_each_member's_sign": {"agree": 5, "disagree": 0}, "on_each_pair's_order": {"agree": 9, "disagree": 0, "too_close_to_tell": 1}, "mean_difference": -0.044, "mean_absolute_difference_as_percent_of_the_mean_size": 0.0, "mean_absolute_difference_in_changes_between_members_as_percent_of_their_mean_size": 2.9}}}, {"quantity": "shift from free HfF4's F bonded to Hf, in eV", "methods_and_checks": ["Plane-wave PAW DFT in VASP 6.6.1, as the difference of total energies with and without a core hole, corrected on a surface for the hole's periodic images. Each functional takes the same structure, which r²SCAN+rVV10 in our DFT code relaxed, mostly from a learned potential's proposal. Each element's binding energies are tied to one measured line, so the functionals' agreement on their size shows little, and it's their changes between members that test them. The runs have a frozen core, and on our test molecules r²SCAN's 2p shifts of Al, Si, P and S were on average 6 to 7% larger than all-electron PySCF's, by up to 0.6 eV, and some metals' were off by as large a share or more. A small shift whose initial- and final-state parts nearly cancel can be off by a larger one. A member with unlike atoms of an element gives the sort that its note names. Unless the quantity names an element, that atom can be of another element from one member to the next, as the one that binds comes first. Outside metals each face has its own zero, its vacuum level, so a change of binding energy between faces includes that of their potentials, and spectra wouldn't show it as it stands. Members can differ in their site and coverage, and their own records have the known errors."], "members": [{"member": "amorphous SiO₂ with 4.1 Si–CH₃ per nm²", "note": "1s of F in HfF4, bonded to Hf; the mean of 2 at -3.30 and 2 at -2.79 in r²SCAN; counted from free HfF4's F bonded to Hf; its sort is unchecked against measurements", "r²SCAN": -3.05, "HSE06": -3.09, "PBEsol": -3.08}, {"member": "amorphous SiO₂ with 4.1 F per nm²", "note": "1s of F in HfF4, bonded to Hf; counted from free HfF4's F bonded to Hf; its sort is unchecked against measurements", "r²SCAN": -1.61, "HSE06": -1.66, "PBEsol": -1.71}, {"member": "amorphous SiO₂ with 4.1 OH per nm²", "note": "1s of F in HfF4, bonded to Hf; counted from free HfF4's F bonded to Hf; its sort is unchecked against measurements", "r²SCAN": -2.02, "HSE06": -2.06, "PBEsol": -2.06}, {"member": "amorphous SiO₂ with 2.1 OSiMe₃ and 2.1 OH per nm²", "note": "1s of F in HfF4, bonded to Hf; counted from free HfF4's F bonded to Hf; its sort is unchecked against measurements", "r²SCAN": -3.01, "HSE06": -3.06, "PBEsol": -3.05}, {"member": "dried amorphous SiO₂, with strained, exposed Si and 1.4 free OH per nm²", "note": "1s of F in HfF4, bonded to Hf, and to Si of the surface; counted from free HfF4's F bonded to Hf; its own record has a doubt; its sort is unchecked against measurements", "r²SCAN": 0.19, "HSE06": 0.15, "PBEsol": 0.07}], "agreement": {"margin": 0.1, "all methods": {"on_each_member's_sign": {"agree": 4, "disagree": 0, "too_close_to_tell": 1}, "on_each_pair's_order": {"agree": 9, "disagree": 0, "too_close_to_tell": 1}}, "HSE06 against r²SCAN": {"on_each_member's_sign": {"agree": 5, "disagree": 0}, "on_each_pair's_order": {"agree": 9, "disagree": 0, "too_close_to_tell": 1}, "mean_difference": -0.044, "mean_absolute_difference_as_percent_of_the_mean_size": 2.2, "mean_absolute_difference_in_changes_between_members_as_percent_of_their_mean_size": 0.4}, "PBEsol against r²SCAN": {"on_each_member's_sign": {"agree": 4, "disagree": 0, "too_close_to_tell": 1}, "on_each_pair's_order": {"agree": 9, "disagree": 0, "too_close_to_tell": 1}, "mean_difference": -0.066, "mean_absolute_difference_as_percent_of_the_mean_size": 3.3, "mean_absolute_difference_in_changes_between_members_as_percent_of_their_mean_size": 3.0}}}, {"quantity": "shift from the substrate's own line, of a surface atom that the species has changed, in eV", "methods_and_checks": ["Plane-wave PAW DFT in VASP 6.6.1, as the difference of total energies with and without a core hole, corrected on a surface for the hole's periodic images. Each functional takes the same structure, which r²SCAN+rVV10 in our DFT code relaxed, mostly from a learned potential's proposal. Each element's binding energies are tied to one measured line, so the functionals' agreement on their size shows little, and it's their changes between members that test them. The runs have a frozen core, and on our test molecules r²SCAN's 2p shifts of Al, Si, P and S were on average 6 to 7% larger than all-electron PySCF's, by up to 0.6 eV, and some metals' were off by as large a share or more. A small shift whose initial- and final-state parts nearly cancel can be off by a larger one. A member with unlike atoms of an element gives the sort that its note names. Unless the quantity names an element, that atom can be of another element from one member to the next, as the one that binds comes first. Outside metals each face has its own zero, its vacuum level, so a change of binding energy between faces includes that of their potentials, and spectra wouldn't show it as it stands. Members can differ in their site and coverage, and their own records have the known errors."], "members": [{"member": "amorphous SiO₂ with 4.1 Si–CH₃ per nm²", "note": "1s of surface O bonded to 2 Si, and to Hf of the species; its sort is unchecked against measurements", "r²SCAN": 0.29, "HSE06": 0.33, "PBEsol": 0.28}, {"member": "amorphous SiO₂ with 4.1 F per nm²", "note": "1s of surface O bonded to 2 Si, and to Hf of the species; its sort is unchecked against measurements", "r²SCAN": 0.4, "HSE06": 0.41, "PBEsol": 0.35}, {"member": "amorphous SiO₂ with 4.1 OH per nm²", "note": "1s of surface O bonded to H and Si, and to Hf of the species; the mean of 1 at 0.51 and 1 at 1.52 in r²SCAN; its sort is unchecked against measurements", "r²SCAN": 1.01, "HSE06": 1.06, "PBEsol": 0.96}, {"member": "amorphous SiO₂ with 2.1 OSiMe₃ and 2.1 OH per nm²", "note": "1s of surface O bonded to H and Si, and to Hf of the species; its sort is unchecked against measurements", "r²SCAN": 1.04, "HSE06": 1.08, "PBEsol": 0.97}, {"member": "dried amorphous SiO₂, with strained, exposed Si and 1.4 free OH per nm²", "note": "1s of surface O bonded to 2 Si, and to Hf of the species; its own record has a doubt; its sort is unchecked against measurements", "r²SCAN": -0.29, "HSE06": -0.27, "PBEsol": -0.28}], "agreement": {"margin": 0.1, "all methods": {"on_each_member's_sign": {"agree": 5, "disagree": 0}, "on_each_pair's_order": {"agree": 8, "disagree": 0, "too_close_to_tell": 2}}, "HSE06 against r²SCAN": {"on_each_member's_sign": {"agree": 5, "disagree": 0}, "on_each_pair's_order": {"agree": 8, "disagree": 0, "too_close_to_tell": 2}, "mean_difference": 0.032, "mean_absolute_difference_as_percent_of_the_mean_size": 5.3, "mean_absolute_difference_in_changes_between_members_as_percent_of_their_mean_size": 3.0}, "PBEsol against r²SCAN": {"on_each_member's_sign": {"agree": 5, "disagree": 0}, "on_each_pair's_order": {"agree": 8, "disagree": 0, "too_close_to_tell": 2}, "mean_difference": -0.034, "mean_absolute_difference_as_percent_of_the_mean_size": 6.3, "mean_absolute_difference_in_changes_between_members_as_percent_of_their_mean_size": 5.9}}}]}